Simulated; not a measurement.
{"material": "amorphous SiSnO₄ on Ge", "family": "amorphous insulators on silicon, germanium and other cubic channels", "design": {"channel": "Ge", "host": "Si", "guest": "Sn", "share": 0.5, "nitrogen": 0}, "what": "one periodic stack of amorphous SiSnO₄ and Ge(001), with two interfaces", "formula": "Sn23Ge88O108Si23", "method": "A stack is periodic, with two abrupt interfaces on Ge(001), and has no native oxide, interlayer, hydrogen or fixed charge. The insulator has just enough extra anions to take the electrons of the faces' cut bonds. The insulator was melted and quenched between the faces by the learned potential PET-MAD, with every mass set to 25 u, under restraints that keep the channel whole, its back bonds free of anions, the anions apart and the film unpolarised. Then r²SCAN relaxed it for up to about eight steps at one k-point, with the channel's inner planes held, and lined up the two sides by the potentials at their atoms. The insulator's edges are medians over 6 cells of the glass alone, which PET-MAD quenched and r²SCAN relaxed. They are from PBE0 with 1/ε∞ of exact exchange, in one snapshot of PET-MAD's zero-point and 300 K vibrations. The channel's edges are HSE06's at r²SCAN's lattice, with the valence edge raised as spin–orbit coupling raises r²SCAN's. The code is our DFT code, but for the channel's lattice and spin–orbit shift and the glass's ε∞, which are VASP's.", "check_against_measurements": {"summary": "This method failed its check, against internal photoemission from one group on 12 channels and photoemission from seven groups on silicon. Between channels, a change in the insulator's conduction edge over the channel's valence edge was 0.68 eV off (root mean square), where 0.5 was allowed and predicting no change gives 0.70. A change of insulator was 0.69 eV off for electrons, against 0.64, and 0.87 for holes, against 0.92. Without silica, both were about twice as far off as predicting no change. Against internal photoemission, the conduction edges of insulators other than silica lay 0.5 eV too low on silicon, on average, and 0.5 eV too high on germanium. Barriers for holes were 0.7 eV too high on average, and Al₂O₃'s and HfO₂'s on silicon 0.9 to 2.3 eV too high. Nine of the alloy channels weren't compared, SiGe among them. The channel's gap, which the barrier for electrons subtracts, is unchecked, as are the density, the permittivity and the bonds.", "properties": {}}, "caveats": ["The potential feels no long-range field, and it sets where the ions near the interface end up, and so the interface's dipole. Melting eight pairs again in r²SCAN moved their mean barriers by up to 0.7 eV, and the standard errors leave that out.", "A stack has a gap if r²SCAN gives it over 0.3 eV at its one k-point. The others are averaged in, and the mean is unsound if they are the majority.", "By our own rule, a cell is partly crystallised if its cations' strongest Bragg peak is over half a perfect crystal's. Glassy ones have 0.15 to 0.4 of it, and some lie between.", "The hybrid's gaps of these glasses can miss those of real films by about 2 eV either way. Silica's is 9.9 eV against a measured 8.9 (Afanas'ev and Stesmans, 2000)."], "this_stack": {"electron_barrier_ev": 1.176, "hole_barrier_ev": 3.765, "r2scan_gap_at_one_k_point_ev": 0.479}, "mean_of_all_stacks": {"electron_barrier_ev": null, "hole_barrier_ev": null, "percent_with_a_gap": 30.0}, "partly_crystallised": false, "strongest_bragg_peak_of_the_cations": 0.206, "mean_atom_of_the_channel_faces": {"bonds_to_insulator_anions": 2.25, "bonds_to_insulator_cations": 0.0, "bonds_along_the_face": 0.0, "share_with_under_four_bonds": 0.0}, "largest_force_left_ev_angstrom": 0.079, "quench_ps": 13.8, "structure_from_learned_potential": {"lattice_angstrom": [[11.361, 0.0, 0.0], [0.0, 11.361, 0.0], [0.0, 0.0, 34.937]], "sites_fractional": [["Ge", 0.0331, 0.0229, 0.396], ["Ge", 0.2511, 0.2192, 0.4098], ["Ge", 0.971, 0.445, 0.4124], ["Ge", 0.2691, 0.7951, 0.4155], ["Ge", 0.6199, 0.029, 0.4172], ["Ge", 0.7471, 0.2612, 0.3948], ["Ge", 0.5143, 0.5388, 0.4005], ["Ge", 0.7353, 0.7309, 0.4019], ["Ge", 0.1338, 0.365, 0.3696], ["Ge", 0.402, 0.1097, 0.3714], ["Ge", 0.1459, 0.8801, 0.3621], ["Ge", 0.3656, 0.6488, 0.3671], ["Ge", 0.6185, 0.3909, 0.3608], ["Ge", 0.8793, 0.1283, 0.361], ["Ge", 0.6285, 0.8826, 0.3642], ["Ge", 0.8868, 0.6137, 0.3697], ["Ge", 0.0067, 0.2566, 0.3243], ["Ge", 0.266, 0.0112, 0.3248], ["Ge", 0.0061, 0.7492, 0.3279], ["Ge", 0.2482, 0.5047, 0.3284], ["Ge", 0.4959, 0.25, 0.3263], ["Ge", 0.7538, 0.0011, 0.3233], ["Ge", 0.4978, 0.7573, 0.3252], ["Ge", 0.7569, 0.5074, 0.3244], ["Ge", 0.125, 0.125, 0.2845], ["Ge", 0.375, 0.375, 0.2845], ["Ge", 0.125, 0.625, 0.2845], ["Ge", 0.375, 0.875, 0.2845], ["Ge", 0.625, 0.125, 0.2845], ["Ge", 0.875, 0.375, 0.2845], ["Ge", 0.625, 0.625, 0.2845], ["Ge", 0.875, 0.875, 0.2845], ["Ge", 0.0, 0.0, 0.2439], ["Ge", 0.25, 0.25, 0.2439], ["Ge", 0.0, 0.5, 0.2439], ["Ge", 0.25, 0.75, 0.2439], ["Ge", 0.5, 0.0, 0.2439], ["Ge", 0.75, 0.25, 0.2439], ["Ge", 0.5, 0.5, 0.2439], ["Ge", 0.75, 0.75, 0.2439], ["Ge", 0.125, 0.375, 0.2032], ["Ge", 0.375, 0.125, 0.2032], ["Ge", 0.125, 0.875, 0.2032], ["Ge", 0.375, 0.625, 0.2032], ["Ge", 0.625, 0.375, 0.2032], ["Ge", 0.875, 0.125, 0.2032], ["Ge", 0.625, 0.875, 0.2032], ["Ge", 0.875, 0.625, 0.2032], ["Ge", 0.0, 0.25, 0.1626], ["Ge", 0.25, 0.0, 0.1626], ["Ge", 0.0, 0.75, 0.1626], ["Ge", 0.25, 0.5, 0.1626], ["Ge", 0.5, 0.25, 0.1626], ["Ge", 0.75, 0.0, 0.1626], ["Ge", 0.5, 0.75, 0.1626], ["Ge", 0.75, 0.5, 0.1626], ["Ge", 0.125, 0.125, 0.1219], ["Ge", 0.375, 0.375, 0.1219], ["Ge", 0.125, 0.625, 0.1219], ["Ge", 0.375, 0.875, 0.1219], ["Ge", 0.625, 0.125, 0.1219], ["Ge", 0.875, 0.375, 0.1219], ["Ge", 0.625, 0.625, 0.1219], ["Ge", 0.875, 0.875, 0.1219], ["Ge", 0.0003, 0.9992, 0.0793], ["Ge", 0.2544, 0.2438, 0.083], ["Ge", 0.9991, 0.5004, 0.0789], ["Ge", 0.2543, 0.7448, 0.0777], ["Ge", 0.4974, 0.9993, 0.0799], ["Ge", 0.7531, 0.2505, 0.0805], ["Ge", 0.4976, 0.5015, 0.0803], ["Ge", 0.7482, 0.7506, 0.0811], ["Ge", 0.1462, 0.3798, 0.0433], ["Ge", 0.3528, 0.0998, 0.039], ["Ge", 0.106, 0.854, 0.0369], ["Ge", 0.3949, 0.6322, 0.0337], ["Ge", 0.6187, 0.3659, 0.0417], ["Ge", 0.8831, 0.1366, 0.0386], ["Ge", 0.6287, 0.8785, 0.0399], ["Ge", 0.8602, 0.6218, 0.0389], ["Ge", 0.0357, 0.2513, 0.9999], ["Ge", 0.1647, 0.9936, 0.9864], ["Ge", 0.9763, 0.728, 0.9911], ["Ge", 0.299, 0.4634, 0.9984], ["Ge", 0.4796, 0.2396, 0.0067], ["Ge", 0.7866, 0.9786, 0.0025], ["Ge", 0.572, 0.7627, 0.9826], ["Ge", 0.7093, 0.517, 0.0007], ["O", 0.2706, 0.2242, 0.5423], ["O", 0.6214, 0.835, 0.757], ["O", 0.7917, 0.7886, 0.4454], ["O", 0.9532, 0.0207, 0.6458], ["Si", 0.7093, 0.79, 0.7912], ["Si", 0.0636, 0.9313, 0.8112], ["Sn", 0.3866, 0.0168, 0.837], ["O", 0.7766, 0.0872, 0.7698], ["Si", 0.2712, 0.3163, 0.7041], ["O", 0.4159, 0.5178, 0.4383], ["O", 0.5716, 0.9714, 0.4602], ["O", 0.7167, 0.6867, 0.8811], ["O", 0.9607, 0.029, 0.813], ["O", 0.4176, 0.3708, 0.8621], ["O", 0.9854, 0.3669, 0.5472], ["O", 0.86, 0.9624, 0.4931], ["O", 0.5543, 0.0536, 0.8336], ["O", 0.9087, 0.2794, 0.6274], ["O", 0.23, 0.475, 0.9531], ["O", 0.3813, 0.0961, 0.4744], ["O", 0.0111, 0.8049, 0.799], ["O", 0.1309, 0.1211, 0.4183], ["Sn", 0.7557, 0.9278, 0.5453], ["Si", 0.7402, 0.3828, 0.9256], ["O", 0.0095, 0.7863, 0.6762], ["O", 0.1407, 0.0479, 0.5625], ["Sn", 0.3087, 0.0648, 0.6566], ["O", 0.0216, 0.5917, 0.5478], ["O", 0.0058, 0.5695, 0.8047], ["Si", 0.9854, 0.4817, 0.5748], ["O", 0.5472, 0.2593, 0.5169], ["O", 0.6817, 0.4141, 0.6598], ["Sn", 0.1144, 0.5517, 0.8487], ["O", 0.2662, 0.2628, 0.7489], ["O", 0.0203, 0.3488, 0.9583], ["O", 0.3224, 0.9988, 0.9809], ["O", 0.6416, 0.6428, 0.6238], ["O", 0.0386, 0.7955, 0.5849], ["O", 0.66, 0.1485, 0.6347], ["Sn", 0.0697, 0.8384, 0.8958], ["O", 0.5889, 0.4576, 0.4794], ["Sn", 0.051, 0.9515, 0.6883], ["O", 0.9056, 0.9052, 0.8876], ["Sn", 0.7659, 0.2662, 0.6577], ["O", 0.545, 0.1492, 0.9712], ["O", 0.2765, 0.7802, 0.8958], ["O", 0.8539, 0.3397, 0.4229], ["O", 0.4387, 0.9046, 0.5155], ["O", 0.1531, 0.9488, 0.4896], ["O", 0.7063, 0.7941, 0.9591], ["O", 0.1668, 0.2084, 0.6143], ["Sn", 0.8064, 0.7929, 0.9143], ["O", 0.0439, 0.5778, 0.9778], ["O", 0.9006, 0.5609, 0.675], ["Si", 0.8186, 0.0761, 0.7254], ["O", 0.7394, 0.2634, 0.9523], ["O", 0.3964, 0.3501, 0.9831], ["O", 0.3325, 0.4448, 0.7042], ["Si", 0.433, 0.9655, 0.4743], ["O", 0.3709, 0.0242, 0.8923], ["O", 0.0192, 0.7795, 0.5081], ["O", 0.3703, 0.8893, 0.4385], ["O", 0.7651, 0.8994, 0.8137], ["O", 0.6026, 0.7257, 0.8167], ["O", 0.0003, 0.1811, 0.4854], ["Sn", 0.9333, 0.3358, 0.4954], ["Si", 0.3495, 0.7205, 0.861], ["O", 0.4611, 0.6459, 0.5006], ["O", 0.3983, 0.9837, 0.7759], ["Si", 0.5584, 0.3898, 0.8642], ["O", 0.0672, 0.4679, 0.9013], ["O", 0.7269, 0.9937, 0.7019], ["O", 0.8562, 0.5133, 0.592], ["Si", 0.6627, 0.1446, 0.9454], ["Sn", 0.2591, 0.0897, 0.7594], ["O", 0.2059, 0.0394, 0.7067], ["O", 0.6077, 0.3966, 0.9081], ["O", 0.2401, 0.7559, 0.5277], ["Sn", 0.7226, 0.5973, 0.5709], ["O", 0.626, 0.6336, 0.4183], ["Si", 0.9547, 0.6831, 0.7831], ["Sn", 0.996, 0.2862, 0.8942], ["O", 0.0824, 0.4658, 0.6081], ["O", 0.4246, 0.7555, 0.5976], ["O", 0.3052, 0.161, 0.8139], ["O", 0.7757, 0.0102, 0.4226], ["O", 0.6062, 0.7332, 0.5602], ["O", 0.5835, 0.5818, 0.7139], ["Si", 0.8492, 0.9189, 0.4494], ["O", 0.7646, 0.3197, 0.5008], ["O", 0.2767, 0.6196, 0.8398], ["Sn", 0.6121, 0.0052, 0.6615], ["Si", 0.9809, 0.7265, 0.5497], ["O", 0.4778, 0.6781, 0.876], ["O", 0.8376, 0.3683, 0.893], ["O", 0.3707, 0.4305, 0.5074], ["Sn", 0.0669, 0.3268, 0.6398], ["O", 0.6048, 0.5112, 0.8444], ["O", 0.1762, 0.9481, 0.6425], ["O", 0.3756, 0.6849, 0.7531], ["Si", 0.9224, 0.6897, 0.6961], ["O", 0.1814, 0.7423, 0.4531], ["O", 0.7696, 0.4908, 0.9547], ["Sn", 0.0425, 0.9586, 0.6028], ["O", 0.9817, 0.6706, 0.7381], ["Si", 0.5665, 0.7584, 0.6059], ["O", 0.9478, 0.0143, 0.7282], ["Si", 0.0877, 0.48, 0.948], ["Sn", 0.4594, 0.815, 0.7755], ["Sn", 0.7188, 0.5745, 0.6777], ["O", 0.1349, 0.3299, 0.6902], ["O", 0.7826, 0.731, 0.6959], ["O", 0.7744, 0.1118, 0.8446], ["O", 0.6262, 0.1851, 0.4169], ["O", 0.8343, 0.7367, 0.551], ["Sn", 0.3778, 0.256, 0.4995], ["O", 0.1581, 0.9164, 0.9398], ["O", 0.0416, 0.6883, 0.8723], ["Si", 0.6406, 0.1438, 0.8557], ["O", 0.0016, 0.4603, 0.4614], ["Si", 0.4565, 0.5145, 0.4838], ["O", 0.1119, 0.1362, 0.9753], ["O", 0.4361, 0.4259, 0.7825], ["O", 0.9582, 0.7462, 0.9404], ["O", 0.3431, 0.2246, 0.6776], ["Si", 0.82, 0.0309, 0.8098], ["O", 0.6177, 0.2783, 0.8426], ["O", 0.136, 0.9303, 0.8515], ["O", 0.8098, 0.6934, 0.7849], ["O", 0.285, 0.296, 0.4504], ["Si", 0.6372, 0.3698, 0.5135], ["O", 0.1648, 0.391, 0.8312], ["O", 0.6252, 0.13, 0.9014], ["O", 0.5829, 0.6073, 0.9899], ["O", 0.9803, 0.9241, 0.4312], ["Si", 0.1549, 0.8059, 0.4948], ["O", 0.4494, 0.9848, 0.6771], ["O", 0.9221, 0.0004, 0.5604], ["Si", 0.2386, 0.1479, 0.5789], ["Sn", 0.3223, 0.3448, 0.8153], ["O", 0.4572, 0.7894, 0.9508], ["O", 0.6211, 0.8772, 0.6228], ["Sn", 0.0246, 0.0376, 0.5144], ["O", 0.6445, 0.4568, 0.5509], ["O", 0.156, 0.9682, 0.7785], ["Sn", 0.3433, 0.9056, 0.9317], ["O", 0.8208, 0.2075, 0.7072], ["O", 0.3462, 0.0827, 0.6007], ["O", 0.7435, 0.0319, 0.9564], ["Sn", 0.4408, 0.5292, 0.7379], ["Si", 0.604, 0.6474, 0.8567], ["O", 0.3822, 0.8307, 0.8297], ["Sn", 0.4086, 0.7534, 0.5404], ["O", 0.9123, 0.8918, 0.9953]]}, "structure_after_r2scan": {"lattice_angstrom": [[11.361, 0.0, 0.0], [0.0, 11.361, 0.0], [0.0, 0.0, 34.937]], "sites_fractional": [["Ge", 0.0304, 0.0163, 0.3967], ["Ge", 0.2426, 0.2128, 0.4131], ["Ge", 0.9695, 0.4388, 0.4159], ["Ge", 0.271, 0.7853, 0.4141], ["Ge", 0.6225, 0.0204, 0.4209], ["Ge", 0.7465, 0.2535, 0.3977], ["Ge", 0.5132, 0.5307, 0.4009], ["Ge", 0.7291, 0.7218, 0.4036], ["Ge", 0.1315, 0.3633, 0.3703], ["Ge", 0.3891, 0.1176, 0.3691], ["Ge", 0.1451, 0.8762, 0.363], ["Ge", 0.3687, 0.6428, 0.3675], ["Ge", 0.6215, 0.3854, 0.3629], ["Ge", 0.8776, 0.1246, 0.3626], ["Ge", 0.6259, 0.8806, 0.3654], ["Ge", 0.8838, 0.61, 0.3698], ["Ge", 0.0044, 0.2532, 0.3251], ["Ge", 0.2628, 0.0072, 0.3245], ["Ge", 0.0049, 0.7466, 0.3279], ["Ge", 0.2482, 0.5024, 0.3284], ["Ge", 0.4981, 0.2496, 0.3261], ["Ge", 0.7521, 0.9991, 0.324], ["Ge", 0.4969, 0.7555, 0.3254], ["Ge", 0.755, 0.5033, 0.3248], ["Ge", 0.125, 0.125, 0.2845], ["Ge", 0.375, 0.375, 0.2845], ["Ge", 0.125, 0.625, 0.2845], ["Ge", 0.375, 0.875, 0.2845], ["Ge", 0.625, 0.125, 0.2845], ["Ge", 0.875, 0.375, 0.2845], ["Ge", 0.625, 0.625, 0.2845], ["Ge", 0.875, 0.875, 0.2845], ["Ge", 0.0, 0.0, 0.2439], ["Ge", 0.25, 0.25, 0.2439], ["Ge", 0.0, 0.5, 0.2439], ["Ge", 0.25, 0.75, 0.2439], ["Ge", 0.5, 0.0, 0.2439], ["Ge", 0.75, 0.25, 0.2439], ["Ge", 0.5, 0.5, 0.2439], ["Ge", 0.75, 0.75, 0.2439], ["Ge", 0.125, 0.375, 0.2032], ["Ge", 0.375, 0.125, 0.2032], ["Ge", 0.125, 0.875, 0.2032], ["Ge", 0.375, 0.625, 0.2032], ["Ge", 0.625, 0.375, 0.2032], ["Ge", 0.875, 0.125, 0.2032], ["Ge", 0.625, 0.875, 0.2032], ["Ge", 0.875, 0.625, 0.2032], ["Ge", 0.0, 0.25, 0.1626], ["Ge", 0.25, 0.0, 0.1626], ["Ge", 0.0, 0.75, 0.1626], ["Ge", 0.25, 0.5, 0.1626], ["Ge", 0.5, 0.25, 0.1626], ["Ge", 0.75, 0.0, 0.1626], ["Ge", 0.5, 0.75, 0.1626], ["Ge", 0.75, 0.5, 0.1626], ["Ge", 0.125, 0.125, 0.1219], ["Ge", 0.375, 0.375, 0.1219], ["Ge", 0.125, 0.625, 0.1219], ["Ge", 0.375, 0.875, 0.1219], ["Ge", 0.625, 0.125, 0.1219], ["Ge", 0.875, 0.375, 0.1219], ["Ge", 0.625, 0.625, 0.1219], ["Ge", 0.875, 0.875, 0.1219], ["Ge", 0.0036, 0.9953, 0.0802], ["Ge", 0.2544, 0.2463, 0.0843], ["Ge", 0.9946, 0.501, 0.0794], ["Ge", 0.259, 0.7485, 0.0757], ["Ge", 0.4906, 0.0073, 0.0819], ["Ge", 0.7547, 0.2489, 0.0814], ["Ge", 0.504, 0.4881, 0.0832], ["Ge", 0.7447, 0.7529, 0.0815], ["Ge", 0.1379, 0.3746, 0.0443], ["Ge", 0.333, 0.0922, 0.043], ["Ge", 0.1016, 0.8485, 0.036], ["Ge", 0.3979, 0.6008, 0.035], ["Ge", 0.6086, 0.348, 0.0422], ["Ge", 0.8843, 0.1337, 0.0402], ["Ge", 0.6227, 0.8884, 0.0428], ["Ge", 0.8481, 0.6162, 0.0395], ["Ge", 0.0342, 0.2397, 0.0017], ["Ge", 0.1668, 0.9832, 0.9866], ["Ge", 0.9689, 0.7172, 0.9938], ["Ge", 0.2884, 0.4463, 0.9985], ["Ge", 0.4639, 0.2211, 0.0082], ["Ge", 0.7849, 0.978, 0.0068], ["Ge", 0.5653, 0.7767, 0.9856], ["Ge", 0.6825, 0.5149, 0.0061], ["O", 0.2741, 0.2115, 0.548], ["O", 0.6074, 0.8122, 0.7589], ["O", 0.7892, 0.7772, 0.4468], ["O", 0.9486, 0.9817, 0.6451], ["Si", 0.695, 0.7678, 0.793], ["Si", 0.0519, 0.9054, 0.8124], ["Sn", 0.3796, 0.9985, 0.8359], ["O", 0.7673, 0.0574, 0.769], ["Si", 0.2586, 0.2909, 0.7054], ["O", 0.4176, 0.4954, 0.4386], ["O", 0.5683, 0.9645, 0.4635], ["O", 0.6995, 0.6641, 0.8854], ["O", 0.9493, 0.0031, 0.8127], ["O", 0.4032, 0.3462, 0.8601], ["O", 0.9712, 0.3416, 0.5483], ["O", 0.8677, 0.9403, 0.4944], ["O", 0.5469, 0.0335, 0.8348], ["O", 0.9012, 0.2436, 0.6275], ["O", 0.2175, 0.4637, 0.9539], ["O", 0.3714, 0.0772, 0.4802], ["O", 0.0007, 0.7775, 0.8012], ["O", 0.1271, 0.1115, 0.4213], ["Sn", 0.763, 0.9012, 0.5446], ["Si", 0.711, 0.3735, 0.9295], ["O", 0.01, 0.7473, 0.68], ["O", 0.1473, 0.024, 0.5629], ["Sn", 0.3001, 0.0373, 0.6585], ["O", 0.0267, 0.563, 0.5496], ["O", 0.9809, 0.5481, 0.8115], ["Si", 0.9832, 0.4548, 0.5759], ["O", 0.5444, 0.2372, 0.5197], ["O", 0.6761, 0.3809, 0.6622], ["Sn", 0.1043, 0.5337, 0.8507], ["O", 0.2503, 0.2406, 0.7507], ["O", 0.0091, 0.334, 0.9599], ["O", 0.3213, 0.9778, 0.9781], ["O", 0.6411, 0.6107, 0.6234], ["O", 0.0459, 0.7713, 0.5826], ["O", 0.6479, 0.1185, 0.6362], ["Sn", 0.0513, 0.823, 0.8985], ["O", 0.5911, 0.4279, 0.4789], ["Sn", 0.0433, 0.9153, 0.688], ["O", 0.8842, 0.8805, 0.8876], ["Sn", 0.7585, 0.2332, 0.6579], ["O", 0.535, 0.1315, 0.9732], ["O", 0.2716, 0.7615, 0.8971], ["O", 0.8576, 0.3271, 0.4266], ["O", 0.4373, 0.8812, 0.5164], ["O", 0.1534, 0.9206, 0.4906], ["O", 0.7066, 0.7541, 0.9659], ["O", 0.1629, 0.1716, 0.6181], ["Sn", 0.7887, 0.7733, 0.9174], ["O", 0.0241, 0.5633, 0.9761], ["O", 0.8955, 0.5234, 0.6785], ["Si", 0.8107, 0.0414, 0.7248], ["O", 0.7233, 0.2516, 0.955], ["O", 0.39, 0.3377, 0.9838], ["O", 0.3182, 0.4199, 0.7048], ["Si", 0.4292, 0.9499, 0.4762], ["O", 0.3588, 0.0117, 0.8904], ["O", 0.022, 0.744, 0.5059], ["O", 0.3705, 0.8767, 0.4396], ["O", 0.7509, 0.8771, 0.8158], ["O", 0.5923, 0.7027, 0.8191], ["O", 0.0079, 0.1626, 0.4884], ["Sn", 0.9297, 0.3134, 0.4949], ["Si", 0.3392, 0.702, 0.8614], ["O", 0.4746, 0.6225, 0.4998], ["O", 0.3885, 0.9632, 0.7751], ["Si", 0.5426, 0.3671, 0.8649], ["O", 0.0564, 0.4436, 0.9015], ["O", 0.7163, 0.9604, 0.702], ["O", 0.8587, 0.495, 0.5953], ["Si", 0.6526, 0.1284, 0.9473], ["Sn", 0.2451, 0.0657, 0.7598], ["O", 0.1932, 0.0102, 0.7079], ["O", 0.5807, 0.3719, 0.9101], ["O", 0.2418, 0.7235, 0.5252], ["Sn", 0.7286, 0.5738, 0.57], ["O", 0.6227, 0.6243, 0.4212], ["Si", 0.9394, 0.6572, 0.7858], ["Sn", 0.9645, 0.276, 0.8963], ["O", 0.0803, 0.4307, 0.6088], ["O", 0.4245, 0.7192, 0.5952], ["O", 0.2935, 0.1392, 0.8137], ["O", 0.7769, 0.0022, 0.4267], ["O", 0.6139, 0.7085, 0.5605], ["O", 0.5772, 0.5518, 0.7131], ["Si", 0.8519, 0.9047, 0.45], ["O", 0.7626, 0.2833, 0.5005], ["O", 0.2624, 0.6056, 0.8397], ["Sn", 0.6008, 0.9737, 0.6619], ["Si", 0.9871, 0.6979, 0.5484], ["O", 0.4638, 0.6526, 0.877], ["O", 0.8165, 0.3745, 0.8994], ["O", 0.3758, 0.4137, 0.5096], ["Sn", 0.058, 0.2931, 0.6402], ["O", 0.5949, 0.4883, 0.8468], ["O", 0.1736, 0.9155, 0.6435], ["O", 0.3666, 0.6606, 0.7522], ["Si", 0.9179, 0.6529, 0.6987], ["O", 0.1838, 0.7217, 0.4504], ["O", 0.7179, 0.4878, 0.958], ["Sn", 0.0462, 0.9323, 0.602], ["O", 0.9715, 0.6349, 0.7417], ["Si", 0.5649, 0.7256, 0.6052], ["O", 0.9379, 0.9752, 0.728], ["Si", 0.075, 0.4646, 0.9481], ["Sn", 0.4439, 0.7934, 0.7749], ["Sn", 0.7137, 0.5439, 0.6768], ["O", 0.1226, 0.2997, 0.6911], ["O", 0.7794, 0.6975, 0.6967], ["O", 0.7661, 0.0922, 0.844], ["O", 0.6265, 0.1765, 0.4202], ["O", 0.841, 0.7099, 0.5506], ["Sn", 0.3751, 0.2388, 0.503], ["O", 0.1471, 0.9056, 0.9396], ["O", 0.0423, 0.6625, 0.8816], ["Si", 0.6335, 0.1231, 0.8568], ["O", 0.004, 0.4447, 0.465], ["Si", 0.4614, 0.4908, 0.4833], ["O", 0.1108, 0.126, 0.9769], ["O", 0.4258, 0.4052, 0.7818], ["O", 0.9443, 0.7468, 0.9441], ["O", 0.3336, 0.1948, 0.6817], ["Si", 0.8086, 0.0066, 0.8099], ["O", 0.6099, 0.2579, 0.8448], ["O", 0.119, 0.9061, 0.8535], ["O", 0.796, 0.6726, 0.7861], ["O", 0.2794, 0.2797, 0.4551], ["Si", 0.6389, 0.3421, 0.5133], ["O", 0.1551, 0.3766, 0.83], ["O", 0.6229, 0.1082, 0.9029], ["O", 0.5441, 0.6231, 0.0045], ["O", 0.981, 0.911, 0.431], ["Si", 0.156, 0.7771, 0.4929], ["O", 0.44, 0.9577, 0.6802], ["O", 0.9266, 0.9789, 0.5609], ["Si", 0.2412, 0.1232, 0.5813], ["Sn", 0.308, 0.3231, 0.813], ["O", 0.4722, 0.798, 0.9471], ["O", 0.611, 0.8429, 0.6253], ["Sn", 0.0301, 0.0156, 0.5147], ["O", 0.656, 0.4321, 0.5497], ["O", 0.1493, 0.9417, 0.7812], ["Sn", 0.3345, 0.8923, 0.9293], ["O", 0.818, 0.1722, 0.7064], ["O", 0.3471, 0.0574, 0.6038], ["O", 0.7352, 0.0164, 0.9595], ["Sn", 0.432, 0.5048, 0.7363], ["Si", 0.5916, 0.6247, 0.8587], ["O", 0.3749, 0.8113, 0.83], ["Sn", 0.4092, 0.7261, 0.5382], ["O", 0.9028, 0.8804, 0.0033]]}, "definitions": "The barrier for holes is the channel's valence edge less the insulator's, and that for electrons is the insulator's conduction edge less the channel's. By our own rule, the glass's valence edge passes over one filled level for every 20 anions, which in oxides usually puts it 0.2 to 0.7 eV under the highest, and with nitrogen can put it further. Its conduction edge passes over up to as many empty levels that are spread over fewer than ten atoms.", "notes_on_the_results": {"why_null": "Most of this design's stacks have no gap, so charge can cross their interfaces and pin the line-up. The mean barriers are left null, as are those of each stack with no gap."}, "run_times": ["r²SCAN and HSE06 on the channel's crystal in our DFT code (8 atoms): 44 s on 16 vCPUs (Intel Xeon).", "melt, quench and vibrations of the glass with PET-MAD, 6 runs (114 atoms): 2,376 to 2,597 s each on 4 vCPUs (AMD EPYC).", "r²SCAN relaxation of the glass in our DFT code, 6 runs (114 atoms): 171 to 1,532 s each on 16 vCPUs (AMD EPYC, Intel Xeon).", "levels of the glass in our DFT code, once with HSE06 and twice with dielectric-dependent PBE0, 6 runs (114 atoms): 334 to 746 s each on 16 vCPUs (AMD EPYC, Intel Xeon).", "melt and quench of the insulator on the channel with PET-MAD, 10 runs (242 atoms): 698 to 1,727 s each on 16 vCPUs (AMD EPYC, Intel Xeon).", "r²SCAN relaxation of the stack in our DFT code, 10 runs (242 atoms): 333 to 1,221 s each on 16 vCPUs (AMD EPYC, Intel Xeon)."]}